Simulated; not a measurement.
{"material": "amorphous Si₈₂P₁₈ oxide", "nominal_atomic_percent": {"O": 67.64, "P": 5.83, "Si": 26.54}, "how_its_cells_were_made": "The learned potential PET-MAD-S 1.6 cooled 6 melts of about 102 atoms (starting temperature 4400 to 4500 K) at 98 to 99 K/ps, with its pressure corrected to DFT's, to 45% of their starting temperature, and then to 300 K in a few ps. VASP, in r²SCAN+rVV10 without spin, then relaxed each glass's atoms and volume at 0 K. Springs kept the hot anions from pairing. So fast a quench leaves more disorder than a real glass has, and the composition may really crystallise or unmix.", "cell": "Number 5 of 6. One cell's values scatter about the glass's.", "atoms_in_the_cell": {"O": 69, "P": 6, "Si": 27}, "structure": {"method": "A learned potential's quench, last relaxed in r²SCAN+rVV10 by our DFT code.", "cubic_cell_side_angstrom": 11.469, "positions_angstrom": {"O": [[0.62, 8.55, 11.01], [3.82, 0.07, 9.06], [5.23, 9.55, 3.68], [2.91, 3.96, 0.35], [9.3, 5.01, 11.05], [3.56, 3.07, 8.83], [1.4, 9.11, 4.51], [5.83, 9.99, 9.35], [5.01, 0.26, 2.23], [5.08, 5.02, 7.85], [2.0, 2.3, 5.34], [7.05, 10.44, 0.86], [1.86, 0.58, 7.31], [8.16, 6.54, 1.5], [7.5, 0.4, 2.95], [11.27, 1.07, 5.7], [2.17, 8.84, 9.05], [0.13, 4.5, 5.62], [1.27, 10.81, 10.22], [8.02, 5.11, 8.85], [1.7, 6.28, 0.04], [4.45, 1.17, 6.84], [11.28, 8.3, 6.51], [0.98, 6.69, 4.74], [10.6, 0.19, 3.19], [8.1, 8.26, 5.15], [0.56, 5.0, 3.11], [4.54, 8.06, 8.19], [6.42, 1.39, 5.16], [8.96, 1.72, 4.66], [3.44, 10.09, 6.99], [4.41, 2.89, 4.75], [6.69, 1.57, 0.72], [0.3, 1.7, 10.1], [2.67, 2.72, 2.76], [8.06, 10.86, 5.29], [2.28, 1.42, 0.38], [9.79, 4.5, 2.02], [1.03, 4.26, 9.89], [8.41, 0.27, 10.69], [7.54, 5.92, 3.94], [6.27, 4.6, 1.86], [2.34, 7.75, 6.68], [5.62, 7.33, 5.06], [11.13, 2.68, 3.59], [3.37, 5.44, 9.68], [7.56, 6.24, 6.61], [2.87, 10.17, 2.67], [2.48, 4.72, 4.58], [9.12, 9.6, 7.25], [8.71, 9.2, 10.76], [10.1, 3.48, 9.11], [4.59, 10.95, 11.32], [0.6, 3.24, 1.22], [3.99, 0.26, 4.54], [5.85, 7.25, 2.45], [10.72, 6.75, 0.93], [1.3, 8.1, 1.99], [6.05, 0.94, 9.74], [9.56, 7.18, 8.19], [3.42, 7.71, 3.52], [7.83, 2.87, 10.16], [7.03, 7.61, 8.8], [9.67, 1.71, 1.35], [6.52, 9.43, 6.94], [11.17, 9.34, 8.87], [9.47, 10.61, 1.25], [0.15, 0.14, 0.91], [0.65, 2.76, 7.69]], "P": [[0.96, 5.15, 4.62], [4.07, 4.43, 8.71], [0.93, 9.38, 9.79], [5.05, 11.21, 9.97], [10.28, 0.42, 1.67], [8.39, 10.39, 0.06]], "Si": [[0.7, 7.35, 0.7], [7.28, 1.49, 10.7], [3.39, 0.17, 7.5], [0.17, 3.06, 9.19], [7.93, 9.53, 6.13], [8.81, 4.12, 9.83], [1.12, 8.0, 5.65], [7.2, 6.88, 5.16], [6.5, 0.31, 1.69], [2.19, 4.94, 10.76], [7.7, 0.73, 4.5], [10.49, 1.43, 4.33], [2.23, 8.75, 3.14], [2.18, 2.82, 1.23], [6.01, 8.74, 8.32], [5.04, 7.91, 3.65], [1.02, 0.72, 11.13], [9.43, 5.73, 1.02], [11.14, 3.79, 2.44], [4.26, 10.77, 3.26], [2.89, 3.16, 4.31], [10.24, 8.55, 7.71], [1.05, 1.74, 6.51], [3.16, 8.68, 7.69], [4.84, 1.43, 5.29], [6.87, 5.92, 2.38], [8.03, 6.52, 8.11]]}}, "density": {"method": "The volume that VASP's r²SCAN+rVV10 gave after the learned potential's quench.", "known_error": "It was 4% from the measured density (root mean square) in 45 oxide glasses and dense films.", "g_per_cm3": 2.25}, "thermal_conductivity": {"method": "Calculated by the harmonic theory of Allen and Feldman, in r²SCAN+rVV10 without spin, by our plane-wave PAW DFT code. That relaxed the cell's atoms again at its volume, to 0.003 eV/Å, and found its force constants by perturbation theory, at 500 eV and Γ. They were interpolated to 4×4×4 wavevectors, with the long-ranged forces of the Born charges. A mode's diffusivity sums its couplings to the others by the heat flux, and we gave that sum's delta function a Gaussian's standard deviation of 1.5 meV, which is four spacings of the lower half of the modes. The modes have Bose–Einstein statistics, and the structure is frozen at every temperature. Anharmonicity, the long free paths of sound waves, any electrons' heat and a film's interfaces are left out.", "known_error": "It usually reads low, and it failed its check on films. For about 55 bulk oxide glasses at room temperature, it gave a median 0.8 of the measured value, and 0.65 to 1.1 for eight in ten. About a quarter of those were measured as diffusivities, which we multiplied by our own heat capacities. For 19 oxide and nitride films the median was 0.8 too, but that range was 0.5 to 1.6, and it predicted the changes between one laboratory's films no better than assuming none. In–Zn and In–Ga–Zn oxides read 0.45 to 0.75, and no oxide of Hf or Zr could be checked. Other temperatures are nearly unchecked, and the cold values can be much lower still, as Si₃N₄'s was at 100 K.", "at_300_k_w_per_m_k": 0.858, "along_x_y_and_z_at_300_k_w_per_m_k": [0.863, 0.764, 0.948], "by_temperature_w_per_m_k": {"100 K": 0.441, "150 K": 0.604, "200 K": 0.717, "250 K": 0.798, "300 K": 0.858, "400 K": 0.941, "500 K": 0.994, "600 K": 1.03}}, "dielectric_response": {"method": "Perturbation theory in r²SCAN+rVV10 by our DFT code, on a shifted 2×2×2 mesh, with the ions' part from the harmonic modes at Γ. One soft mode can dominate that part in a cell.", "known_error": "These weren't themselves checked against measurements. In 356 oxide cells both constants were a median 2% above those of a method in VASP, whose static constant erred by about 25% against measured oxides. That one was 1.6 to 1.8 times too high for five of nine films with much La or Zr, and only 0.4 to 0.6 of the four highest measured constants, those of Nb₂O₅, SrTa₂O₆, LaLuO₃ and a bismuth borate.", "electronic_dielectric_constant": 2.17, "static_dielectric_constant": 4.25, "mean_born_charges_e": {"O": -1.55, "P": 3.2, "Si": 3.26}}, "run_times": ["r²SCAN+rVV10 relaxation, perturbation theory with a field and Allen–Feldman sums in our DFT code (102 atoms): 400 s on 16 vCPUs (AMD EPYC)."]}